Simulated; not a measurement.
{"formula": "NaOsCl6", "space_group": "P4_2/m", "property": "Mössbauer parameters", "of": {"nucleus": "189Os"}, "method": {"name": "r²SCAN+rVV10", "program": "dft", "known_error": "These runs use the DFT code's usual PAW data, as the ground state did."}, "notes": ["The parameters are for atoms at rest. Velocities are for the γ ray of 36.2 keV. The coupling is eQVzz, for the ground level's tabulated quadrupole moment Q of +860 mb (Stone, IAEA, INDC(NDS)-0833, 2021).", "The hyperfine field rests on the calculated magnetic order, leaves out its orbital and dipolar parts, which can be as large, and isn't given as a value. It has hardly been tested at this nucleus, and may be several times off.", "The isomer shift is against a source of ¹⁸⁹Ir, from the density at the nucleus by a straight line that is fitted to the measured shifts of 5 sites. So few sites, none of them in an alloy, make the known error itself unsure, and three of them are complex ions, which we calculated in salts of our own choice. We haven't compared this nucleus's calculated couplings with measured ones.", "Spin–orbit coupling is left out, which can move the gradients at and beside Os. In our tests it moved some heavy elements' by next to nothing, and Bi's in Bi₂Se₃ by over half.", "The gradients are those of the magnetic state, whose order, uneven filling of the orbitals or slight distortion can give a site a gradient or an asymmetry that the structure's symmetry forbids.", "The gradient at Os depends on how its open d shell is filled, which spin–orbit coupling, left out here, can change. In our tests on four salts of Fe with nearly degenerate d orbitals, the splittings were mostly 1.6 to 3 times too large.", "Where the asymmetry is near 1, the signs and Vzz's axis say little.", "A range runs over a site's atoms, which the magnetic state makes differ.", "The remaining notes are on the crystal's structure and ground state.", "Without a U, the gap in r²SCAN+rVV10 of a compound with moments on an open d shell can be several times too narrow.", "With spin–orbit coupling a gap in r²SCAN+rVV10 is usually too narrow, so it needn't be nearer the real one than the gap without.", "The magnetic orders were compared without spin–orbit coupling, which is strong on Os, and can change which is lowest.", "r²SCAN+rVV10 can choose the wrong magnetic order, or give one to a crystal that really has none."], "caution": "The crystal's structure or ground state is in some doubt; see the notes after the results.", "values": {"sites": {"Os": {"isomer_shift_mm_per_s": 0.11, "quadrupole_coupling_mm_per_s": -1.37, "Vzz_1e21_V_per_m2": -1.92, "asymmetry": {"from": 0.76, "to": 0.84}, "Vzz_axis": "at right angles to c", "contact_hyperfine_field_T": null}}}, "structure": {"cell": {"a": 6.149, "c": 10.498}, "sites": [["Na", "2e", 0, 0, 0.25], ["Os", "2c", 0, 0.5, 0], ["Cl", "4j", 0.2133, 0.1908, 0], ["Cl", "8k", 0.2229, 0.6473, 0.1545]], "relaxed_in": "r²SCAN+rVV10", "starting_structure": "a calculated one from the Open Quantum Materials Database"}, "ground_state": {"method": "r²SCAN+rVV10", "program": "dft", "energy_above_hull_meV_per_atom": 0, "magnetic_order": "antiferromagnetic"}, "notes_on_the_results": {"notes": ["At Os the calculation gives a contact hyperfine field of size 70.6 to 73.1 T.", "By Löwdin's projections in the DFT code, Os's d orbitals hold 6.14 electrons, and dxy + dx²−y² − (dxz + dyz)/2 − dz² is −0.02, with z along the axis of Vzz. These counts move charge from anions to cations, so they compare only between sites with like neighbours, and to about 0.03 electron. A positive imbalance makes Vzz more positive, but uneven p orbitals, which aren't counted, often outweigh it.", "The remaining notes are on the crystal's structure and ground state.", "The ground state's band edges weren't searched for again with spin–orbit coupling, so its gap with that may be too wide."]}, "run_times": {"this_property": ["r²SCAN+rVV10 single point with electric field gradients (32 atoms, 54 k-points, spin-polarised): 88 s on 4 vCPUs (Intel Xeon).", "r²SCAN+rVV10 single point (32 atoms, 54 k-points, spin-polarised): 1.9 min on 16 vCPUs (Intel Xeon).", "Together these used 37 vCPU-minutes."]}}